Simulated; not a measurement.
{"formula": "HfFeIrGa", "space_group": "F-43m", "property": "band gap", "method": {"name": "HSE06, without phonons or spin–orbit coupling", "program": "dft", "known_error": "In our tests on 44 magnetic insulators of 3d metals, HSE06 missed the measured gap, mostly an edge of absorption, by 0.7 eV on average, and was usually too wide."}, "notes": ["Whether the gap is direct is judged in the zone of the magnetic cell, which is twice as large as the crystal's primitive cell and folds its bands.", "HSE06 can open a false gap in a magnetic chalcogenide, pnictide or intermetallic compound of V, Cr, Fe, Co or Ni that is really a metal, or make a real gap far too wide: in one of our tests three times the measured one.", "HSE06 with spin–orbit coupling isn't set up here for magnets.", "Spin–orbit coupling, which is left out, may change this gap.", "The remaining notes are on the crystal's structure and ground state.", "r²SCAN puts the magnetic metals Cr, Fe and Co too low in energy beside many of their compounds, so one that has been made can seem unstable, most of all where that element is among its competing phases."], "caution": "The crystal's structure or ground state is in some doubt; see the notes after the results.", "values": {"band_gap_eV": 0.54, "gap_type": "indirect", "least_direct_gap_eV": 0.73, "band_gap_with_spin_orbit_eV": null}, "structure": {"cell": {"a": 6.168}, "sites": [["Hf", "4a", 0, 0, 0], ["Fe", "4c", 0.25, 0.25, 0.25], ["Ir", "4d", 0.75, 0.75, 0.75], ["Ga", "4b", 0.5, 0.5, 0.5]], "relaxed_in": "r²SCAN", "starting_structure": "a calculated one from the Open Quantum Materials Database"}, "ground_state": {"method": "r²SCAN", "program": "dft", "energy_above_hull_meV_per_atom": 151, "band_gap_eV": 0.0, "band_gap_with_spin_orbit_eV": 0.0, "magnetic_order": "antiferromagnetic"}, "notes_on_the_results": {"notes": ["The structure was relaxed as a metal's, since r²SCAN leaves it no gap.", "The remaining notes are on the crystal's structure and ground state.", "Only some starts reach its moments, and DFT often gives such a metal moments that the real one lacks, so this one's may not be real.", "Spin–orbit coupling takes the ground state's density of states at the Fermi level from 0.04 to 0.09 per eV per atom."]}, "run_times": {"this_property": ["HSE06 single point with band energies, 2 runs (8 atoms, 108 k-points, bands at 3 k-points, spin-polarised): 77 to 94 s each on 16 vCPUs (Intel Xeon).", "HSE06 single point (8 atoms, 108 k-points, spin-polarised): 2.7 min on 16 vCPUs (AMD EPYC).", "Together these used 89 vCPU-minutes."]}}